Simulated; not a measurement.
{"formula": "SrCu2(TeO3)2Cl2", "space_group": "P2_1", "property": "orbital make-up of the electronic states", "method": {"name": "r²SCAN+U (U = 3 eV on Cu), with Löwdin's projections of the states", "program": "our DFT code", "known_error": "In our tests on eleven compounds of Cr to Ni, VASP's U, which acts on other orbitals than our DFT code's, gave the d states 1 to 9 points more of the valence edge, in one made the lowest empty state another band's, and moved the d states' centre up by up to 0.4 eV and the anion's p down by up to 0.6 in the five where those were compared, while another choice of orbitals often changes a share by 10 to 60% of itself."}, "notes": ["Our DFT code projects the states on free atoms' orbitals, made orthogonal by Löwdin's method, and our own script averages over energy, so counts and shares are approximate.", "A shell's centre is the mean energy of the middle 80% of its filled states, over all its element's atoms, and its marks are the means around their 10% and 90% points. Its count includes its share of the bonds, so a formally empty shell has one too.", "What a shell has below the lowest energy that is counted, as in the 2s bands of N, O and F, is left out, so its count can be short.", "Energies are from the valence-band top, and states are counted down to −12 eV, or −17 for Te 5s. A shell may have gaps between its marks, so its centre is a mean and needn't be a level. Weight in a distant band can pull a mark far out, and the centre too.", "The U lowers the filled states of the shell that it acts on and raises the empty ones, so these figures depend on its size.", "The shares of the highest filled and the lowest empty state are means over any states that are degenerate with them. Those within 0.3 eV can differ, since a flatter band nearby can outweigh that state.", "The rest of the states lies in shells that aren't named, such as most elements' outer s, or in no orbital, as between the atoms. Most metals' empty p shells aren't projected on, so their neighbours' counts and shares take in part of that weight.", "The empty d shell of Sr is projected on for the shares, and not for the counts.", "The d shell of Sr is wide enough to take in part of the neighbours' states, so its weight in the filled states can be too high.", "These states are calculated without spin–orbit coupling, which would split Te 5p.", "The remaining notes are on the crystal's structure and ground state.", "In our tests on ten oxides and oxychlorides of divalent Cu, the gap in r²SCAN with a U missed measured ones by 0.4 eV on average, and was from 1.0 too narrow to 0.4 too wide.", "r²SCAN+U can choose the wrong magnetic order, or give one to a crystal that really has none."], "caution": "The crystal's structure or ground state is in some doubt; see the notes after the results.", "structure": {"cell": {"a": 7.235, "b": 7.301, "c": 8.277, "beta": 96.76}, "sites": [["Sr", "2a", 0.126, 0, 0.0626], ["Cu", "2a", 0.318, 0.9883, 0.585], ["Cu", "2a", 0.3604, 0.5044, 0.0879], ["Te", "2a", 0.1306, 0.639, 0.3845], ["Te", "2a", 0.3532, 0.3652, 0.7678], ["Cl", "2a", 0.1018, 0.7539, 0.7674], ["Cl", "2a", 0.4477, 0.2699, 0.3759], ["O", "2a", 0.1281, 0.1748, 0.6236], ["O", "2a", 0.1417, 0.6235, 0.1581], ["O", "2a", 0.1922, 0.889, 0.386], ["O", "2a", 0.2018, 0.3385, 0.9405], ["O", "2a", 0.46, 0.1266, 0.7573], ["O", "2a", 0.4613, 0.9434, 0.0635]], "relaxed_in": "r²SCAN+U (U = 3 eV on Cu)", "starting_structure": "a calculated one from the Materials Project"}, "values": {"filled_shells": {"Cu 3d": {"electrons_per_atom": 9.2, "centre_eV": -3.34, "lower_mark_eV": -5.4, "upper_mark_eV": -1.4}, "Te 5s": {"electrons_per_atom": 1.4, "centre_eV": -8.22, "lower_mark_eV": -10.2, "upper_mark_eV": -1.2}, "Te 5p": {"electrons_per_atom": 1.9, "centre_eV": -4.18, "lower_mark_eV": -6.0, "upper_mark_eV": -1.2}, "Cl 3p": {"electrons_per_atom": 5.7, "centre_eV": -1.64, "lower_mark_eV": -3.5, "upper_mark_eV": -0.7}, "O 2p": {"electrons_per_atom": 5.1, "centre_eV": -2.81, "lower_mark_eV": -6.0, "upper_mark_eV": -0.8}}, "shares_within_0.3_eV_of_the_valence_band_top_percent": {"O 2p": 61, "Cu 3d": 15, "Cl 3p": 12, "Te 5p": 4, "Te 5s": 3, "Sr 4d": 1, "the rest": 3}, "shares_within_0.3_eV_of_the_conduction_band_bottom_percent": {"Cu 3d": 63, "O 2p": 20, "Cl 3p": 8, "Te 5p": 2, "the rest": 6}, "shares_of_the_highest_filled_state_percent": {"O 2p": 67, "Cu 3d": 16, "Te 5s": 5, "Te 5p": 5, "Cl 3p": 2, "Sr 4d": 1, "the rest": 4}, "shares_of_the_lowest_empty_state_percent": {"Cu 3d": 65, "O 2p": 17, "Cl 3p": 8, "Te 5p": 2, "Sr 4d": 1, "the rest": 6}}, "ground_state": {"method": "r²SCAN+U", "program": "our DFT code", "energy_above_hull_meV_per_atom": 0, "magnetic_order": "ferrimagnetic"}, "notes_on_the_results": {"notes": ["The remaining notes are on the crystal's structure and ground state.", "Its opposed Cu moments are equal, as in an antiferromagnet, and it counts as ferrimagnetic only because no symmetry relates their sites.", "The electrons with a U may settle in several states, and this is the lowest that a search found in this cell."]}, "run_times": {"this_property": ["Our DFT code, r²SCAN+U single point with density of states, 2 runs (26 atoms, 48 k-points, 448-point k-mesh for the density of states, spin-polarised): 6.2 to 6.5 min each on 16 vCPUs (AMD EPYC).", "Of these, the runs added for the analysis of the shells (methods run: r²SCAN+U) used 1.7 vCPU-hours.", "Of these, the runs added for the analysis of the band edges (methods run: r²SCAN+U) used 1.7 vCPU-hours.", "A calculation may also rest on runs that weren't added for it."]}}